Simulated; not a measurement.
{"formula": "K2MnGeTe4", "space_group": "I-42m", "property": "relaxed structure and formation energy", "method": {"name": "r²SCAN+rVV10", "program": "dft"}, "notes": ["A learned potential took the relaxation's first steps, and DFT finished it. No distortion of lower symmetry was looked for, except any that an order of spins or orbitals brings, so the crystal may be unstable against one.", "The values with spin–orbit coupling rest on a further run, with no atom moved and the spins started along c. All the others leave it out.", "The hull is built from a list of measured and predicted phases of these elements, in the same method. Most of those were relaxed by a learned potential and then loosely by DFT, which in a few left the potential's cell as it was.", "In our tests the cohesive energies of 22 transition metals missed by 0.4 eV per atom on average, and a compound carries its elements' errors in proportion.", "Our list of phases has no other structure of this formula, so none was compared.", "Its gap is called direct or indirect in the zone of the magnetic cell, which is twice as large as the crystal's primitive cell and folds its bands.", "Without a U, the gap in r²SCAN+rVV10 of a compound with moments on an open d shell can be several times too narrow.", "With spin–orbit coupling a gap in r²SCAN+rVV10 is usually too narrow, so it needn't be nearer the real one than the gap without.", "r²SCAN+rVV10 can choose the wrong magnetic order, or give one to a crystal that really has none."], "structure": {"cell": {"a": 8.522, "c": 7.056}, "sites": [["K", "4c", 0, 0.5, 0], ["Mn", "2a", 0, 0, 0], ["Ge", "2b", 0, 0, 0.5], ["Te", "8i", 0.1685, 0.1685, 0.2668]], "relaxed_in": "r²SCAN+rVV10", "before_relaxation": {"source": "a calculated one from the Alexandria database", "space_group": "I-42m", "cell": {"a": 8.699, "c": 7.125}, "sites": [["K", "4c", 0, 0.5, 0], ["Mn", "2a", 0, 0, 0], ["Ge", "2b", 0, 0, 0.5], ["Te", "8i", 0.1658, 0.1658, 0.2639]]}}, "values": {"formation_energy_eV_per_atom": -0.732, "energy_above_hull_meV_per_atom": 0, "cohesive_energy_eV_per_atom": 3.15, "band_gap_eV": 0.72, "gap_is_direct": false, "least_direct_gap_eV": 0.84, "density_g_per_cm3": 4.64, "volume_Å3_per_atom": 32.03, "magnetic_order": "antiferromagnetic", "kind_of_order_is_decided_in_this_method": true, "net_moment_μB_per_formula_unit": 0.0, "formation_energy_with_spin_orbit_eV_per_atom": -0.727, "band_gap_with_spin_orbit_eV": 0.6, "dimensions_of_bonding": 3, "is_polar": false, "nearest_neighbours_Å": {"Ge–Te": 2.61, "Mn–Te": 2.77, "K–K": 3.53}, "neighbours": {"K": "2 K at 3.53 Å and 8 Te (4 at 3.57 and 4 at 3.69 Å)", "Mn": "4 Te at 2.77 Å [MnTe₄ tetrahedron, angles 94 to 118°]", "Ge": "4 Te at 2.61 Å [GeTe₄ tetrahedron, angles 102 to 113°]", "Te": "1 Ge at 2.61 Å, 1 Mn at 2.77 Å (Ge–Te–Mn 82°) and 4 K (2 at 3.57 and 2 at 3.69 Å)"}, "shortest_distances_of_other_pairs_Å": {"Mn–Ge": 3.53}, "lowest_mixture_of_other_formulas": [{"formula": "K2GeTe3", "space_group": "Cmce", "share_of_atoms": 0.375, "formation_energy_eV_per_atom": -0.757, "structure_is_by_analogy": true}, {"formula": "K2Mn3Te4", "space_group": "Ibam", "share_of_atoms": 0.375, "formation_energy_eV_per_atom": -0.887, "structure_is_by_analogy": true}, {"formula": "K2GeTe5", "space_group": "I4/mcm", "share_of_atoms": 0.167, "formation_energy_eV_per_atom": -0.584, "structure_is_by_analogy": true}, {"formula": "GeTe", "space_group": "R-3m", "share_of_atoms": 0.083, "formation_energy_eV_per_atom": -0.069, "structure_is_from": "Alexandria"}], "energy_above_that_mixture_meV_per_atom": -12}, "notes_on_the_results": {"notes": ["Through its 4 Te, Mn shares edges with 2 Ge. Through its 4 Te, Ge shares edges with 2 Mn. That count leaves out K.", "The formation energy is relative to bcc K, antiferromagnetic δ-Mn (lower in r²SCAN+rVV10 than its usual form), diamond Ge and trigonal Te."], "on_the_method": {"known_error": "On compounds with a large volume per atom in our tests, it missed measured formation enthalpies by 0.06 eV per atom and volumes by 1.7% on average. Its competing phases and elements may have used any of our builds. Put on one zero, their energies agreed within 0.13 meV per atom in nine of ten, but about one magnetic run in fifty ended in another state."}}, "run_times": {"relaxation_and_ground_state": ["The learned potential PET-OMat, first guess at the structure, which DFT may not use (8 atoms): 8 s on 4 vCPUs (AMD EPYC).", "r²SCAN+rVV10 single point, 7 runs (spin-polarised): from 18 s (8 atoms, 72 k-points, light settings) to 51 s (8 atoms, 6×6×6 k-mesh) on 4 vCPUs (Intel Xeon), summing to 4.1 min.", "r²SCAN+rVV10 single point, 3 runs (16 atoms, spin-polarised): from 22 s (48 k-points, light settings) to 39 s (108 k-points) on 16 vCPUs (Intel Xeon), summing to 84 s.", "r²SCAN+rVV10 relaxation (8 atoms, 4×4×4 k-mesh, spin-polarised, 6 steps): 21 s on 16 vCPUs (Intel Xeon).", "r²SCAN+rVV10 single point with band energies, 4 runs (16 atoms, spin-polarised): from 18 s (30 k-points, bands at 10 k-points) to 1.9 min (108 k-points, bands at 74 k-points) on 16 vCPUs, summing to 4.8 min.", "r²SCAN+rVV10+SOC single point with band energies, 2 runs (16 atoms, 30 k-points): 70 s (bands at 10 k-points) and 90 s (with a search for the band edges over many further k-points) on 16 vCPUs (Intel Xeon).", "Together these used 2.7 vCPU-hours."]}}